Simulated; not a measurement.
{"material": "amorphous Sb₁₈Se₅₁Te₃₁", "family": "infrared chalcogenide glasses", "design": {"base": "Se", "second": "Te", "second_percent": 31, "third": "Sb", "third_percent": 18, "fourth": null, "fourth_percent": 0}, "nominal_atomic_percent": {"Sb": 18.0, "Se": 51.0, "Te": 31.0}, "method": "One cell of this glass. A learned potential (a NEP) made a melt of about 100 atoms at 1400 K. The DFT code then cooled it on r²SCAN+rVV10's own forces, from 1200 to 300 K at 14 K/ps under 0.3 GPa, at Γ, with large-core PAW datasets, a cutoff of 300 eV, a smearing of 0.15 eV, steps of 10 fs and a loose convergence of the electrons. It then relaxed the atoms and the volume at 0 K, with its usual datasets. One cell's values scatter about the glass's. The load was chosen to bring six trial glasses near their measured densities when a learned potential cooled them. So fast a quench leaves more disorder than a real glass has, and the composition may really crystallise or unmix. The DFT code calculated the cells in r²SCAN+rVV10 at Γ, without spin. A cell counts as relaxed if no force is over 0.15 eV/Å. A learned potential proposes how the ions follow a strain or a field, and directions in which it slides are pinned. That can leave one cell's modulus a fifth too high. The moduli are Voigt's averages, an upper bound. Neighbours are counted within 0.4 Å of the sum of their covalent radii but not across four-membered rings, and their means are over the atoms. The mean bond length averages each kind of bond's median. The formation energy is from the elements' crystals, in the same build and at the same cutoff but on their own k-meshes, with no correction. The electrons' responses are plain r²SCAN's. ε∞ and the Born charges are by perturbation theory, on a shifted 2×2×2 mesh. The spectrum is the DFT code's, of independent electrons on a 2×2×2 mesh, with the empty bands raised by HSE06's shift. Tauc's line is fitted where α is 100,000 to 400,000 per cm. The index is at 1550 nm, from that spectrum alone. The index leaves out the defects' absorption, below the Tauc gap or under 0.25 eV in r²SCAN. From that cut up to the foot of the range of Tauc's fit, or to 0.2 eV above the cut if that is higher, ε₂ is capped by a curve of Tauc's form, (1 − cut/E)², which is scaled to meet the spectrum there, so that ε₂ falls to zero with no step. That shape is a choice. The cut, and the share of ε₂ that the cap keeps, are the whole glass's. A nearly gapless cell's index can be a fifth from the others'. In plain r²SCAN this cell's gap is 0.99 eV at Γ, but 0.86 eV on the spectrum's mesh, so a gap at Γ overstates its band gap.", "check_against_measurements": "None of these values has been checked against measurements.", "atoms_in_the_cell": {"Sb": 18, "Se": 51, "Te": 31}, "density_g_per_cm3": 5.217, "youngs_modulus_gpa": null, "mean_coordination": 2.38, "mean_bond_length_angstrom": 2.652, "formation_energy_ev_per_atom": -0.035, "static_dielectric_constant": 25.05, "refractive_index": 3.481, "tauc_gap_ev": 1.095, "bulk_modulus_gpa": null, "shear_modulus_gpa": null, "electronic_dielectric_constant": 11.851, "hse06_gap_between_levels_at_gamma_ev": 1.332, "failures": [], "structure_relaxed_by_dft": {"cubic_cell_side_angstrom": 14.795, "positions_angstrom": {"Sb": [[9.414, 2.481, 2.454], [12.45, 5.25, 7.627], [7.005, 11.308, 2.489], [11.304, 6.034, 3.119], [11.975, 12.822, 7.496], [8.089, 4.036, 5.783], [3.462, 2.335, 6.408], [8.231, 6.753, 8.915], [5.569, 11.933, 13.51], [12.015, 8.936, 5.688], [1.799, 10.497, 12.656], [0.546, 7.57, 0.309], [14.665, 10.611, 8.898], [7.906, 8.814, 5.372], [11.573, 4.124, 14.395], [7.31, 1.112, 8.36], [14.406, 10.125, 3.124], [8.865, 0.411, 11.984]], "Se": [[7.049, 2.745, 3.822], [6.772, 13.212, 0.724], [4.306, 0.438, 4.752], [13.346, 1.719, 6.639], [6.287, 13.42, 11.506], [6.706, 6.727, 4.315], [9.376, 2.311, 7.217], [10.101, 11.099, 6.152], [2.407, 1.027, 8.33], [0.314, 0.462, 12.707], [13.217, 6.504, 4.827], [13.854, 7.407, 8.051], [0.483, 2.302, 11.226], [13.14, 4.981, 1.543], [12.183, 11.226, 9.549], [9.978, 7.294, 5.81], [11.815, 9.551, 3.157], [9.825, 14.659, 5.154], [10.664, 3.753, 4.411], [9.874, 8.352, 10.057], [14.157, 11.862, 6.508], [11.436, 1.385, 11.943], [2.132, 9.715, 6.029], [4.808, 11.617, 3.903], [0.872, 12.649, 10.244], [5.843, 9.268, 1.319], [4.549, 7.016, 7.483], [9.329, 4.626, 0.936], [7.136, 8.863, 7.866], [3.751, 4.538, 3.782], [3.906, 10.324, 11.229], [2.779, 8.516, 14.149], [2.74, 13.506, 1.24], [1.879, 7.54, 2.589], [1.914, 4.808, 13.729], [14.712, 8.973, 11.56], [5.811, 3.124, 7.48], [6.376, 6.655, 10.786], [12.045, 6.854, 13.484], [14.373, 10.028, 0.568], [10.995, 10.791, 12.565], [11.802, 4.712, 10.246], [3.241, 13.198, 13.67], [7.259, 2.48, 14.257], [14.496, 3.655, 7.325], [14.114, 12.791, 3.187], [3.897, 1.875, 12.086], [11.569, 1.678, 9.623], [6.281, 4.494, 13.558], [7.766, 2.321, 10.639], [9.609, 13.624, 10.043]], "Te": [[4.207, 12.974, 7.479], [0.627, 1.643, 3.79], [4.291, 14.733, 10.093], [6.437, 8.67, 12.339], [5.192, 5.196, 0.969], [4.066, 2.722, 1.779], [10.584, 12.496, 4.016], [8.705, 7.626, 13.684], [14.487, 4.317, 12.516], [6.857, 12.277, 6.783], [3.658, 4.241, 10.095], [12.026, 7.158, 10.984], [1.361, 5.428, 3.92], [8.831, 11.527, 11.275], [7.583, 7.465, 1.85], [12.285, 1.876, 1.398], [4.14, 8.245, 5.302], [3.194, 6.295, 12.002], [3.18, 10.504, 8.303], [1.956, 14.096, 4.284], [9.761, 9.972, 14.626], [3.126, 11.105, 2.064], [13.68, 0.266, 8.852], [1.413, 2.104, 1.167], [11.441, 14.129, 0.577], [7.202, 14.578, 5.061], [0.98, 7.105, 9.92], [13.556, 13.563, 11.508], [5.104, 0.959, 14.066], [14.107, 13.442, 0.734], [2.53, 5.386, 7.832]]}}, "notes_on_the_results": {"why_null": "Values of youngs_modulus_gpa, bulk_modulus_gpa and shear_modulus_gpa that aren't known to be sound are left out."}, "run_times": ["melt and quench on a learned NEP in LAMMPS, and an anneal on PET-MAD-S 1.6, of which only 4 hot melts are used here, 6 runs (100 atoms): 920 to 1,079 s each on 4 vCPUs (AMD EPYC).", "r²SCAN+rVV10 dynamics in the DFT code, for one of a quench's four stages, 16 runs (100 atoms): 186 to 464 s each on one H100.", "r²SCAN+rVV10 relaxation, 4 runs (100 atoms): 153 to 669 s each on 8 vCPUs (Intel Xeon).", "r²SCAN optical spectrum and HSE06 levels in the DFT code, 4 runs (100 atoms): 168 to 188 s each on 16 vCPUs (AMD EPYC).", "r²SCAN+rVV10 elastic constants in the DFT code, with the ions' moves proposed by the learned potential PET-MAD-S 1.6, 4 runs (100 atoms): 190 to 328 s each on 16 vCPUs (AMD EPYC, Intel Xeon).", "r²SCAN response to a field in the DFT code, 4 runs (100 atoms): 23 to 26 s each on one H100.", "r²SCAN+rVV10 force constants in the DFT code, along moves proposed by the learned potential PET-MAD-S 1.6, 4 runs (100 atoms): 141 to 552 s each on 16 vCPUs (AMD EPYC, Intel Xeon)."]}